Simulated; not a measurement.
{"formula": "Mn22CoC6", "space_group": "Fm-3m", "property": "orbital make-up of the electronic states", "method": {"name": "r²SCAN, with Löwdin's projections of the states", "program": "our DFT code", "known_error": "In our tests on 61 crystals, our DFT code and VASP agreed within 0.05 eV on a centre and 1 point on a share nine times in ten, but another choice of orbitals often changes a share by 10 to 60% of itself, and typically moves a centre by 0.1 eV, or by 0.3 for an early metal's d and 0.7 for a metal's p."}, "notes": ["Our DFT code projects the states on free atoms' orbitals, made orthogonal by Löwdin's method, and our own script averages over energy, so counts and shares are approximate.", "A shell's centre is the mean energy of the middle 80% of its filled states, over all its element's atoms, and its marks are the means around their 10% and 90% points. Its count includes its share of the bonds, so a formally empty shell has one too.", "Energies are from the Fermi level, and states are counted down to −12 eV, or −17 for C 2p. A shell may have gaps between its marks, so its centre is a mean and needn't be a level. Weight in a distant band can pull a mark far out, and the centre too.", "Densities of states are of both spins, and are converged to about 5%, except beside narrow peaks and in dips. Those at the Fermi level are averaged over about 0.1 eV, so beside a steep edge they take in its tail.", "The rest of the states lies in shells that aren't named, such as most elements' outer s, or in no orbital, as between the atoms. Most metals' empty p shells aren't projected on, so their neighbours' counts and shares take in part of that weight.", "The remaining notes are on the crystal's structure and ground state.", "r²SCAN puts the magnetic metals Cr, Fe and Co too low in energy beside many of their compounds, so one that has been made can seem unstable, most of all where that element is among its competing phases.", "A non-collinear magnetic order, of which none was calculated, may be lower.", "r²SCAN can give a metal moments that are too large, or that the real one lacks, and can choose the wrong order.", "r²SCAN's large moments on Mn made several metals' volumes over 5% too large in our tests."], "caution": "The crystal's structure or ground state is in some doubt; see the notes after the results.", "values": {"filled_shells": {"Mn 3d": {"electrons_per_atom": 5.7, "centre_eV": -2.89, "lower_mark_eV": -5.1, "upper_mark_eV": -0.8}, "Co 3d": {"electrons_per_atom": 7.9, "centre_eV": -2.0, "lower_mark_eV": -4.1, "upper_mark_eV": -0.6}, "C 2p": {"electrons_per_atom": 3.6, "centre_eV": -5.27, "lower_mark_eV": -7.1, "upper_mark_eV": -2.3}}, "states_at_the_fermi_level_per_eV_per_atom": 0.52, "mean_states_per_eV_per_atom_in_ranges_from_the_fermi_level": {"−1.5 to 0 eV": 0.75, "−0.3 to 0 eV": 0.6, "0 to 0.3 eV": 0.6, "0 to 1.5 eV": 0.89}, "shares_at_the_fermi_level_percent": {"Mn 3d": 82, "C 2p": 4, "Co 3d": 3, "the rest": 10}, "states_at_the_fermi_level_per_eV_per_atom_of_its_element": {"Mn 3d": 0.56, "Co 3d": 0.52, "C 2p": 0.097}}, "structure": {"cell": {"a": 10.704}, "sites": [["Mn", "8c", 0.25, 0.25, 0.25], ["Mn", "32f", 0.3831, 0.3831, 0.3831], ["Mn", "48h", 0, 0.1681, 0.1681], ["Co", "4a", 0, 0, 0], ["C", "24e", 0.2826, 0, 0]], "relaxed_in": "r²SCAN", "starting_structure": "a calculated one from the Alexandria database"}, "ground_state": {"method": "r²SCAN", "program": "our DFT code", "energy_above_hull_meV_per_atom": 99, "magnetic_order": "ferrimagnetic", "kind_of_order_is_decided_in_this_method": false}, "notes_on_the_results": {"notes": ["Within 1.5 eV of the Fermi level the density of states, per eV and atom and averaged over about 0.1 eV, is highest (1.26) at the upper end of that range. Within 1.5 eV of the Fermi level it is lowest (0.51) at +0.05 eV.", "The remaining notes are on the crystal's structure and ground state.", "The magnetic order is undecided, since the lowest states are too close to rank with confidence.", "In its magnetic order, a distortion strains the crystal by up to 1.1% and shifts atoms by up to 0.09 Å, which is averaged out in the structure that is given."]}, "run_times": {"this_property": ["Our DFT code, r²SCAN single point with density of states (29 atoms, 252 k-points, 1,452-point k-mesh for the density of states, spin-polarised): 46 min on 16 vCPUs (Intel Xeon)."]}}